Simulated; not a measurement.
{"formula": "KNaNdTaO5", "space_group": "P4/nmm", "property": "point defect", "of": {"defect": "O vacancy", "site": ["O", "8j", 0.0201, 0.0201, 0.6726]}, "method": {"name": "DD-RSH-CAM supercell at one k-point, with the atoms held where r²SCAN left them after a search in PBEsol, and corrected for its size", "program": "VASP 6.6.1, with our DFT code for the band gap and the permittivities, and pydefect 0.10.1 for the correction", "known_error": "Seven anion vacancies' levels were 0.2 eV from measured ones on average."}, "notes": ["The remaining notes are on the crystal's structure and ground state.", "Nd is calculated as trivalent, with its 4f electrons held in the core, so their moment and levels are left out. Its PAW file is pslibrary's, regenerated with an added f projector that was set by agreement with VASP.", "The gap in r²SCAN is usually too narrow, but the 4f levels that are left out, above all Pr's and Tb's, can really lie inside a wide gap, and make the real one narrower still.", "The ground state's values with spin–orbit coupling are our DFT code's without it, plus the changes that VASP finds in r²SCAN, since our DFT code can't add it with our PAW files that hold 4f electrons in the core."], "caution": "Some of these results are doubtful; see the notes after them.", "values": {"host_band_gap_eV": 6.81, "stable_charges": [2, 0], "further_charges_may_be_stable": true, "transition_levels": [{"charges": "+2/0", "above_valence_band_eV": 5.35, "below_conduction_band_eV": 1.46}]}, "structure": {"origin_choice": 2, "cell": {"a": 5.742, "c": 8.246}, "sites": [["K", "2a", 0.75, 0.25, 0], ["Na", "2c", 0.25, 0.25, 0.2409], ["Nd", "2b", 0.75, 0.25, 0.5], ["Ta", "2c", 0.25, 0.25, 0.7431], ["O", "2c", 0.25, 0.25, 0.9664], ["O", "8j", 0.0201, 0.0201, 0.6726]], "relaxed_in": "r²SCAN", "starting_structure": "a calculated one from the Materials Project"}, "ground_state": {"method": "r²SCAN", "program": "our DFT code", "energy_above_hull_meV_per_atom": 0, "magnetic_order_without_4f_moments": "none"}, "notes_on_the_results": {"notes": ["Charges from +2 to 0 were calculated, in a supercell of 72 atoms whose images lie 11.5 Å apart. There, at one mean-value k-point, away from Γ, VASP relaxed eight defect structures with PBEsol, and then, with r²SCAN, the best at each charge that the defect held. A relaxation stops, often at its first step in the second functional, once it is predicted to gain under 4 meV more in the first or 8 meV in the second, and that gain is counted. One that runs out of steps may have up to 50 meV left. The size correction (after Kumagai and Oba) uses a static permittivity of 11.9 to 12.9 by axis. Of two sites it is on the one that is lowest at a charge of +2, by 4.62 eV in PBEsol. Its other charges were started only there, and on another site its levels may differ.", "VASP then ran DD-RSH-CAM on three of the defect's structures and on the perfect cell, with the atoms held. Those are the states that were stable in r²SCAN or might become so, and the hybrid hasn't tested any other charge. The valence-band top is the perfect cell's highest level, moved by r²SCAN's step from its k-point to the true top, and the gap of 6.8 eV is DD-RSH-CAM's by our DFT code. These values leave out spin–orbit coupling, which hardly changes the ground state's gap. The 4f electrons of Nd are held in the core, so any band edge, level or trapping that they would bring is left out. DD-RSH-CAM's share of exact exchange falls from 100% at short range to 31% at long range, which is the inverse of the crystal's electronic permittivity, and is half way between at 0.4 Å. Where a band edge is made of d levels whose shell isn't full, DD-RSH-CAM's gap can be far too wide: by 1 to 3 eV in the monoxides from MnO to NiO (Liu et al., 2020, J. Phys.: Condens. Matter 32, 015502). In our tests it is 0.7 eV too wide in TiO₂, whose shell is empty, and in LiCoO₂, whose cobalt has no moment, it is 6.5 eV where HSE06 gives 4.2.", "As the Fermi level rises through the gap, the defect's charge goes from +2 to 0. (+2/0) lies 5.35 eV above the valence-band top and 1.46 eV below the conduction-band bottom. It takes more than one electron at once (negative U), and there the charge +1 lies 0.12 eV higher. No negative state was found to be stable in the gap.", "Counting from the valence-band top, the study from r²SCAN's energies, in HSE06's gap of 5.0 eV, has (+2/+1) at 3.62 eV; (+1/0) at 3.79 eV. That puts (+2/+1) 1.35 eV and (+1/0) 1.18 eV below HSE06's conduction-band bottom.", "At a charge of +2, its nearest Ta (at first 1.96 Å away) moves about 0.2 Å outwards, and its nearest Na (at first 2.31 Å away) moves about 0.1 Å outwards. At a charge of 0, its nearest Ta (at first 1.96 Å away) moves about 0.05 Å outwards, and its nearest Na (at first 2.31 Å away) moves by under 0.05 Å on average.", "At a charge of +1, DD-RSH-CAM leaves a force of 0.9 eV/Å, net of any in the perfect cell, on an atom of a localised state that misses being stable by 0.12 eV, so that state might gain up to some tenths of an eV by relaxing.", "No run was made at a negative charge, since the search stops where PBEsol shows no level of the defect's own for more electrons, so such a state isn't ruled out."]}, "run_times": {"this_property": ["Our DFT code, r²SCAN DFPT permittivity and Born charges with their ground state (18 atoms, 36 k-points): 67 s on 16 vCPUs (AMD EPYC).", "Our DFT code, RPA@r²SCAN dielectric matrix at one q-point with its ground state (18 atoms, 2 k-points, 1,134 empty bands, 150 eV screening cutoff): 23 s on 16 vCPUs (Intel Xeon).", "Our DFT code, DD-RSH-CAM single point (18 atoms, 32 k-points): 36 s on 16 vCPUs (Intel Xeon).", "Our DFT code, r²SCAN single point (18 atoms, 36 k-points): 5 s on 4 vCPUs (AMD EPYC).", "Our DFT code, HSE06 single point (18 atoms, 32 k-points): 19 s on 16 vCPUs (AMD EPYC).", "Our DFT code, r²SCAN single point with band energies (18 atoms, 64 k-points, bands at 4 k-points): 15 s on 4 vCPUs (Intel Xeon).", "Our DFT code, r²SCAN DFPT Γ-point phonons, permittivity and Born charges with their ground state (18 atoms, 36 k-points): 2.6 min on 16 vCPUs (AMD EPYC).", "pydefect, finite-size charge corrections, 9 runs: 2 to 4 s each on 4 vCPUs, summing to 23 s.", "Its runs, timed or not, include those on the perfect crystal, and the semilocal search for the defect's structures."]}}